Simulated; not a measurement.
{"formula": "Am3Bi", "space_group": "P6_3/mmc", "property": "electric field gradients and quadrupole couplings", "method": {"name": "r²SCAN+rVV10", "program": "dft", "known_error": "In our tests on 74 crystals, none a known magnet or with a U, 83 quadrupole couplings lay typically 10% from the measured ones, but small ones can be far off, and in four salts with nearly degenerate d orbitals Fe's Mössbauer splittings were mostly 1.6 to 3 times too large."}, "notes": ["The gradients are for atoms at rest. Vzz is the tensor's principal value of largest size. A coupling is the size of eQVzz/h, for the isotope's tabulated quadrupole moment Q (Stone, IAEA, INDC(NDS)-0833, 2021, and for Bi arXiv:2503.19488). The gradients are calculated with harder PAW data than usual, which can change the gradients at elements other than Bi by about a tenth.", "Spin–orbit coupling is left out, which can move the gradients at and beside Am and Bi. In our tests it moved some heavy elements' by next to nothing, and Bi's in Bi₂Se₃ by over half.", "The gradients are those of the magnetic state, whose order, uneven filling of the orbitals or slight distortion can give a site a gradient or an asymmetry that the structure's symmetry forbids. Where it makes a site's atoms differ, the largest is given. An NQR line leaves out the hyperfine field of that order, which would split it.", "The remaining notes are on the crystal's structure and ground state.", "Nearly all the compounds of Am from which the hull is built are copies of like elements' compounds, so a missing competing phase is likelier than usual.", "A partly filled 5f shell has several states in r²SCAN, and a calculation can end in one that is up to 0.1 eV per atom above the lowest, with another gap and another ranking of the magnetic orders. In our tests, r²SCAN's volumes for metals with moments on americium ran from 4 to 15% too large. In our tests against measurement, r²SCAN bound trivalent americium too weakly, by about 0.8 eV for each Am atom, and tetravalent by 0.4. So it can make americium divalent where it really isn't.", "The ground state's moments on americium are the spins alone, without the orbital moments that spin–orbit coupling brings. In trivalent americium, the usual kind, the orbital moment cancels the spin, so americium may really have no moment.", "DFT can miss strong correlation in the 5f bands of americium, so the real states at the Fermi level may be quite different.", "r²SCAN+rVV10 can give a metal moments that are too large, or that the real one lacks, and can choose the wrong order."], "caution": "The crystal's structure or ground state is in some doubt; see the notes after the results.", "structure": {"cell": {"a": 7.004, "c": 5.684}, "sites": [["Am", "6h", 0.8283, 0.6566, 0.25], ["Bi", "2c", "1/3", "2/3", 0.25]], "relaxed_in": "r²SCAN+rVV10", "starting_structure": "a guess, made by putting other elements into another crystal's structure, with its cell estimated from like compounds, by learned potentials and a fit to DFT's volumes"}, "values": {"sites": {"Am": {"Vzz_1e21_V_per_m2": null}, "Bi": {"Vzz_1e21_V_per_m2": 2.8, "asymmetry": 0.0, "Vzz_axis": "along c", "isotope": "209Bi", "quadrupole_coupling_size_MHz": 28.6, "highest_NQR_line_MHz": 4.77}}}, "ground_state": {"method": "r²SCAN+rVV10", "program": "dft", "energy_above_hull_meV_per_atom": 2, "magnetic_order": "ferromagnetic"}, "notes_on_the_results": {"notes": ["In 10²¹ V/m², Vzz comes out as −6.13 (asymmetry 0.46) at Am. That isn't given as a value, since the f shell may be partly filled, and this calculation can't be relied on for which of its orbitals are filled.", "By Löwdin's projections, Bi's p orbital along the axis of Vzz holds 1.08 electrons, and the two across it 1.10 each on average. These counts move charge from anions to cations, so they compare only between sites with like neighbours, and to about 0.03 electron. In our tests an imbalance of under 0.2 electron followed the gradient poorly.", "The remaining notes are on the crystal's structure and ground state.", "Spin–orbit coupling takes the ground state's density of states at the Fermi level from 0.91 to 1.28 per eV per atom. So large a change may come from a sharp peak, and is then unreliable."]}, "run_times": {"this_property": ["r²SCAN+rVV10 single point with electric field gradients, 2 runs (8 atoms, spin-polarised, 800 eV cutoff): 1.8 min (891 k-points) and 7.7 min (2,160 k-points) on 16 vCPUs (Intel Xeon).", "r²SCAN+rVV10 single point (8 atoms, 441 k-points, spin-polarised): 36 s on 16 vCPUs (Intel Xeon).", "Together these used 2.7 vCPU-hours."]}}